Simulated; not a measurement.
{"formula": "CdSnAsP", "space_group": "I2_12_12_1", "property": "point defect", "of": {"defect": "O on As's site"}, "method": {"name": "r²SCAN+rVV10 supercell at one k-point, searched from several starting structures in PBEsol, corrected for its size, and set against HSE06's band edges", "program": "VASP 6.6.1, with our DFT code for the band edges and the permittivity, and pydefect 0.10.1 for the correction", "known_error": "Twenty donors' levels were 0.15 eV from measured ones on average, but the seven deeper than 0.1 eV were 0.4 off and the worst 1.4; formation energies were 0.5 eV off for Schottky and Frenkel pairs, nearly all in halides, and a like calculation of neutral oxygen vacancies was 0.8 eV off."}, "notes": ["Charges from +1 to −1 were calculated, in a supercell of 48 atoms whose images lie 11.2 Å apart. There, at one mean-value k-point, away from Γ, VASP relaxed nine defect structures with PBEsol, and then, with r²SCAN+rVV10, the best at each charge that the defect held. A relaxation stops, often at its first step in the second functional, once it is predicted to gain under 4 meV more in the first or 8 meV in the second, and that gain is counted. One that runs out of steps may have up to 50 meV left. The size correction (after Kumagai and Oba) uses a static permittivity of 13.5 to 14.3 by axis, from our DFT code's perturbation theory with r²SCAN. That functional gives this crystal a direct gap of only 0.42 eV, so the permittivity is a rough one, from a coarse k-mesh that avoids the points of high symmetry.", "O₂ is taken as no richer than at 1000 K and 1 bar, and all else is at 0 K.", "Only the nearest neighbours are listed, so longer bonds may be left out."], "caution": "Some of these results are doubtful; see the notes after them.", "values": {"host_band_gap_eV": 0.75, "stable_charges": [1, -1], "further_charges_may_be_stable": true, "transition_levels": [{"charges": "+1/-1", "above_valence_band_eV": 0.59, "below_conduction_band_eV": 0.15}], "formation_energy_with_fermi_level_at_valence_band_top_eV": {"+1": 1.36, "0": 2.02, "-1": 2.55}, "formation_energy_with_fermi_level_in_mid_gap_eV": 1.73, "growth_for_these_energies": {"favours_the_defect": "most", "chemical_potentials_from_elements_at_0_K_eV": {"O": -3.32, "As": -0.35}, "in_equilibrium_with": ["elemental Sn", "solid CdSnP₂ from the Materials Project", "solid Cd₃As₂ from the Materials Project", "solid Cd₂P₂O₇ from the Materials Project"]}, "capture_of_a_carrier": {"charge_before": -1, "captures": "hole", "zero_phonon_line_eV": 0.53, "relaxation_energy_eV": 0.3, "mean_phonon_energy_meV": 17, "huang_rhys_factor": 17.2, "classical_barrier_to_nonradiative_capture_eV": 0.04, "emission_peak_if_radiative_eV": null, "emission_width_at_300_K_eV": null}}, "structure": {"cell": {"a": 5.967, "b": 6.04, "c": 11.78}, "sites": [["Cd", "4c", 0, 0.25, 0.1157], ["Sn", "4c", 0, 0.25, 0.6237], ["As", "4a", 0.2479, 0, 0.25], ["P", "4b", 0.25, 0.5122, 0]], "relaxed_in": "r²SCAN+rVV10", "starting_structure": "a calculated one, made by putting other elements into a structure from the Materials Project or the Crystallography Open Database and relaxing it with the learned potential PET-OMat"}, "ground_state": {"method": "r²SCAN+rVV10", "program": "our DFT code", "energy_above_hull_meV_per_atom": 4, "magnetic_order": "none"}, "notes_on_the_results": {"notes": ["Aligned by the mean electrostatic potential, HSE06's valence-band top lies 0.19 eV below r²SCAN+rVV10's, and its conduction-band bottom 0.16 eV above r²SCAN+rVV10's, whose gap is 0.39 eV with the supercell's settings. These values leave out spin–orbit coupling, which narrows the ground state's gap by 0.04 eV. Unless it is said below, a deep level stays put while those edges move, so its depth changes by that edge's shift.", "The level (+1/−1) takes more than one electron at once, but there the charge 0 lies 0.07 eV higher, so near that a negative U isn't shown.", "At a charge of +1, it has 2 Sn at 2.17 Å and 2 Cd at 2.56 Å, where As had 2 Sn at 2.60 Å and 2 Cd at 2.64 Å, and lies 0.3 Å off the site. At a charge of −1, it has 1 Sn at 2.00 Å and 2 Cd at 2.27 to 2.33 Å, where As had 2 Sn at 2.60 Å and 2 Cd at 2.64 Å (of which 1 Sn is now 2.84 Å away), and lies 0.7 Å off the site.", "These energies put the crystal 4 meV per atom above its competing phases of other formulas, which is within the functional's error, so it is taken as level with them, which narrows the chemical potentials' range or fixes them.", "At a charge of −1 the defect can capture a hole from the valence-band top, which frees 0.53 eV. The atoms then move, by 8.7 amu^½ Å in mass-weighted distance, and give 0.30 eV to phonons, so the emission peaks at 0.23 eV. Of that relaxation, 0.03 eV is the correction for the cell's size, mostly for the ions' polarisation beyond it. The motion and its forces are only those within the cell. By the forces that set off that motion, the phonons' mean energy is 17 meV, and so the Huang–Rhys factor is 17. That makes the band 0.17 eV wide at half its height in the cold, and 0.30 eV at 300 K. The two states' parabolas cross 0.04 eV up, which is the classical barrier to capture without light. Any error in HSE06's gap passes into these energies. This capture is at the level (0/−1), 0.53 eV above the valence-band top and 0.22 eV below the conduction-band bottom. That isn't among the levels above, since the state at a charge of 0 misses being stable by 0.07 eV where it comes nearest. In that state, with one unpaired electron and 37% of the atoms' spin on two Sn and one P, it has 2 Sn at 2.17 to 2.21 Å and 2 Cd at 2.44 Å, where As had 2 Sn at 2.60 Å and 2 Cd at 2.64 Å, and lies 0.3 Å off the site. Stiff modes rule the phonons' mean energy, so the Huang–Rhys factor is a lower bound. By these energies so much of what the capture frees goes to phonons that it would hardly give light, so its peak and width are only for information. In our tests in GaN, this method's emission peaks were 0.15 to 0.9 eV too low.", "Another form of this crystal is 2 meV per atom lower, so this one may be unstable to a distortion that this supercell can't hold.", "The remaining notes are on the crystal's structure and ground state.", "In r²SCAN+rVV10, a gap as narrow as this crystal's is often half the real one, or less."]}, "run_times": {"this_property": ["Our DFT code, r²SCAN single point, 2 runs (8 atoms): 11 s (48 k-points) and 15 s (200 k-points) on 4 vCPUs (AMD EPYC).", "Our DFT code, r²SCAN single point with band energies (8 atoms, 135 k-points, bands at 115 k-points): 12 s on 16 vCPUs (AMD EPYC).", "Our DFT code, r²SCAN single point with band energies, 2 runs (8 atoms, bands at 4 k-points): 9 s (5×5×5 k-mesh) and 16 s (135 k-points) on 4 vCPUs (AMD EPYC).", "Our DFT code, HSE06 single point (8 atoms, 75 k-points): 52 s on 16 vCPUs (AMD EPYC).", "Our DFT code, r²SCAN DFPT permittivity and Born charges with their ground state (8 atoms, 48 k-points): 4.8 min on 4 vCPUs (AMD EPYC).", "Our DFT code, r²SCAN DFPT Γ-point phonons with their ground state (8 atoms, 48 k-points): 12 min on 16 vCPUs (AMD EPYC).", "pydefect, finite-size charge corrections, 9 runs: 2 s each on 4 vCPUs (AMD EPYC), summing to 18 s.", "Its runs, timed or not, include those on the perfect crystal, and any on an element, but not those behind its hull of competing phases."]}}